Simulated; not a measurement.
{"formula": "ScHf2Zr3N6", "space_group": "C2/m", "property": "surface energy and work function", "of": {"face": "(0 0 1)", "termination": "half a plane of ScHf2, with 3 N at 1.27 Å beneath it as cut"}, "method": {"name": "r²SCAN on a slab", "program": "dft", "known_error": "In our r²SCAN tests, work functions were 0.2 eV too low on average and up to 0.7 (37 faces of 16 crystals), and five elements' mean surface energies within 21% of measurement; compounds' are untested."}, "notes": ["The surface stress is rough: in our test on one face of a metal, it went from 0.8 to 1.9 N/m with the mesh and the thickness.", "The cut leaves half of one plane on each side, and a face that ends in a whole plane can have very different values.", "The cut breaks 22.4 Hf–N (2.24 to 2.25 Å), 22.4 Hf–Zr (3.22 to 3.24 Å), 11.2 Sc–N (2.24 to 2.26 Å), 11.2 Sc–Zr (3.21 to 3.22 Å), 7.5 Hf–Hf (3.21 Å) and 7.5 Sc–Hf (3.21 Å) bonds per nm², for the two new faces together.", "The slab is bare and stoichiometric. A learned potential (PET-OMat) chose its cut and starting positions, from which r²SCAN relaxed it. A reconstruction may have been missed, and no other thickness was tried.", "The values leave out spin–orbit coupling."], "values": {"surface_energy_J_per_m2": 2.89, "work_function_eV": 3.62, "tensile_surface_stress_averaged_over_directions_N_per_m": -1.3, "outer_atoms_move_out_from_slab_middle_A": {"Sc": -0.13, "Hf": -0.24}}, "structure": {"cell": {"a": 5.562, "b": 9.629, "c": 5.593, "beta": 109.36}, "sites": [["Sc", "2a", 0, 0, 0], ["Hf", "4g", 0, 0.3337, 0], ["Zr", "2d", 0, 0.5, 0.5], ["Zr", "4h", 0, 0.1635, 0.5], ["N", "4i", 0.2542, 0, 0.7616], ["N", "8j", 0.2478, 0.1675, 0.2422]], "relaxed_in": "r²SCAN", "starting_structure": "a calculated one from the Alexandria database", "slab": {"atoms": 48, "thickness_A": 10.6, "surface_cell": {"a": 5.56, "b": 9.63, "gamma": 90.0}}}, "ground_state": {"method": "r²SCAN", "program": "dft", "energy_above_hull_meV_per_atom": 23, "magnetic_order": "none"}, "notes_on_the_results": {"notes": ["Another cut of this face gives 3.0 J/m²."]}, "run_times": {"this_property": ["The learned potential PET-OMat, first guess at the structure, which DFT may not use (12 atoms): 7 s on 4 vCPUs (Intel Xeon).", "The learned potential PET-OMat, screening and relaxations of candidate slabs, 3 runs (at most 112 atoms): from 15 s (1 face) to 4.0 min (17 faces) on 16 vCPUs (AMD EPYC), summing to 5.0 min.", "r²SCAN relaxation in a fixed cell, 4 runs (cell with vacuum): from 87 s (60 atoms, 24 k-points, 6 steps) to 2.6 min (60 atoms, 20 k-points, 7 steps) on 16 vCPUs (Intel Xeon), summing to 8.0 min.", "r²SCAN single point, 8 runs: from 76 s (12 atoms, 1,392 k-points) to 2.9 min (48 atoms, 60 k-points, cell with vacuum) on 16 vCPUs (Intel Xeon), summing to 16 min.", "Together these used 7.8 vCPU-hours.", "These runs were for 4 cuts of its faces together."]}}